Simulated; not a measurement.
{"formula": "BaAl2Si2", "space_group": "I4/mmm", "property": "surface energy and work function", "of": {"face": "(0 0 1)", "termination": "half a plane of Ba, with Si at 1.88 Å beneath it as cut"}, "method": {"name": "r²SCAN on a slab", "program": "dft", "known_error": "In our r²SCAN tests, work functions were 0.2 eV too low on average and up to 0.7 (37 faces of 16 crystals), and five elements' mean surface energies within 21% of measurement; compounds' are untested."}, "notes": ["The surface stress is rough: in our test on one face of a metal, it went from 0.8 to 1.9 N/m with the mesh and the thickness.", "The cut leaves half of one plane on each side, and a face that ends in a whole plane can have very different values.", "The cut breaks 23.2 Ba–Si (3.48 Å) and 11.6 Ba–Ba (4.15 Å) bonds per nm², for the two new faces together.", "The slab is bare and stoichiometric. A learned potential (PET-OMat) chose its cut and starting positions, from which r²SCAN relaxed it. A reconstruction may have been missed, and no other thickness was tried.", "The remaining notes are on the crystal's structure and ground state.", "A real form can lie above another if it is made at high pressure or temperature. DFT can also misrank two forms, as r²SCAN puts rutile above anatase, and hcp Co above bcc."], "values": {"surface_energy_J_per_m2": 0.57, "work_function_eV": 1.57, "tensile_surface_stress_averaged_over_directions_N_per_m": 0.3, "outer_atoms_move_out_from_slab_middle_A": {"Ba": -0.47}}, "structure": {"cell": {"a": 4.15, "c": 13.359}, "sites": [["Ba", "2a", 0, 0, 0], ["Al", "4d", 0, 0.5, 0.25], ["Si", "4e", 0, 0, 0.3596]], "relaxed_in": "r²SCAN", "starting_structure": "a calculated one from the Materials Project", "slab": {"atoms": 20, "thickness_A": 13.4, "surface_cell": {"a": 5.87, "b": 5.87, "gamma": 90.0}}}, "ground_state": {"method": "r²SCAN", "program": "dft", "energy_above_hull_meV_per_atom": 12, "magnetic_order": "none"}, "notes_on_the_results": {"notes": ["The remaining notes are on the crystal's structure and ground state.", "The crystal lies 12 meV per atom above another structure of this formula, a measured one (COD 4308097) in space group Pnma."]}, "run_times": {"this_property": ["The learned potential PET-OMat, first guess at the structure, which DFT may not use (5 atoms): 9 s on 4 vCPUs (AMD EPYC).", "The learned potential PET-OMat, screening and relaxations of candidate slabs, 3 runs (at most 112 atoms): from 39 s (1 face) to 4.5 min (12 faces) on 16 vCPUs (AMD EPYC), summing to 6.0 min.", "r²SCAN relaxation in a fixed cell, 4 runs (cell with vacuum): from 13 s (20 atoms, 49 k-points, 4 steps) to 38 s (40 atoms, 25 k-points, 5 steps) on 16 vCPUs (AMD EPYC), summing to 1.7 min.", "r²SCAN single point, 6 runs: from 10 s (20 atoms, 100 k-points, cell with vacuum) to 50 s (40 atoms, 56 k-points, cell with vacuum) on 16 vCPUs (AMD EPYC), summing to 2.4 min.", "r²SCAN single point, 2 runs (5 atoms): 65 s (1,848 k-points) and 69 s (1,904 k-points) on 4 vCPUs (AMD EPYC).", "Together these used 2.8 vCPU-hours.", "These runs were for 4 cuts of its faces together."]}}